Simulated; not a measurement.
{"step": "Cu(P(CH3)3)(acac)* → Cu(acac)* + P(CH3)3*", "covered_by": "CH3CH(CH2)CH3*, 5 in the cell, or 2.7 a nm²", "abbreviations": {"CH3CH(CH2)CH3": "isobutyl, C4H9", "acac": "acetylacetonate, C5H7O2"}, "face": "θ-CuAl₂(001)", "about": "Part of a network of reactions for the thermal atomic layer deposition of CuAl2 on itself. The slab was cut from the crystal at rev-vdW-DF2's lattice (a = 6.044, c = 4.870 Å), and is 7.1 Å thick, with its lowest 55% of atoms held and Al outermost. In rev-vdW-DF2 it had the lowest surface energy of 29 endings of 9 low-index faces that aren't polar, each in its smallest cell, at chemical potentials midway between those of the film's equilibria with its two neighbouring solids. In rev-vdW-DF2's tests of this slab with Cl, CO and an adatom, a finer k-mesh than the energies' moved an energy of adsorption by up to 0.07 eV (5.8%), a wider cell (where the site was the same) by 0.02 eV (1.8%), and more held layers by 0.10 eV (8.0%), where the percentages are of those energies' mean size. The film is taken to be this form of the crystal, though it may grow in another, or be amorphous.", "method": "Plane-wave PAW DFT in our DFT code. rev-vdW-DF2 made the structures and vibrations, from starts that learned potentials proposed, and r²SCAN+rVV10, optB88-vdW and RPBE are single points on those structures. optB88-vdW is close kin to rev-vdW-DF2, so their agreement shows little. RPBE has no dispersion, so it binds large fragments too weakly, to the slab and to each other. A star marks what is adsorbed. Energies are electronic, with no zero-point energy unless they say so. PET-MAD ran with D3 dispersion. The slab is Al80Cu30, with its lowest 60 atoms held, in a cell of 1.83 nm² by 25 Å, with a dipole correction. Its k-mesh is 2×2 shifted for structures and 3×3 for energies, which are extrapolated from a Gaussian smearing of 0.2 eV. Each energy had a search for lower electronic states. rev-vdW-DF2's also tested for a magnet, and the other methods have spin only where it found one. In a bond or a structure the slab's atoms are marked (s) and the layer's (l), and z is from the slab's highest atom under the layer alone. Atoms count as bonded within 1.22 times the sum of their covalent radii plus 0.1 Å, and hollows of different stacking aren't told apart. Wavenumbers are with the slab held still, so by the reduced mass the stretch of a bond to one of its atoms is too low, by up to about half where that atom is much the lighter. The layer is held still too, so the stretch of a heavy atom's bond to one of its light atoms can be several times too low. The layer's copies are spectators, and whatever the equation names is added to them. Every structure has that same count, which stay whole on the slab but are arranged anew, and its energy is taken against the layer alone, as its own search arranged it, which needn't be the lowest way. What is added can squeeze the spectators into the rest of a small cell, which can cost more than on a wide face at this coverage. Only a metal atom that is added, bare or in a complex, may bond to spectators, and not if one of its ligands is their like. Any other bond to one counts as another species, and so as another step. Whether such a layer would form, or last at a process's temperature, isn't tested here. Each reactant and product is at its lowest found, in a cell of its own with the whole layer. But Cu(P(CH3)3)(acac)* was sought by landing the free molecule, so a lower form may lie behind a barrier. A path may pass through such a form, and the values still count from the given one.", "the_layer_alone_in_rev-vdW-DF2": {"copies_by_their_bonds": {"C to 1 Al": 5}}, "search": "The learned potential PET-MAD began 18 scans and 40 guesses with the bonds half made, tried tops in 80 further arrangements of the spectators, and refined the lowest. A further search put DFT's top on the clean face among the spectators. Another search began from a low pose of Cu(P(CH3)3)(acac)* that DFT had relaxed, and DFT also tried pulling that apart. DFT tried only the lowest few paths, and a lower one may exist. Moves between sites, of the spectators too, are taken to be faster than the step.", "known_errors": ["Against 15 barriers of small molecules on Ru, Rh, Ir and NiAl, derived from measurements (three are those of functionals that match molecular beams, one of them RPBE), the mean absolute error was 0.41 eV (46% of the mean size) in rev-vdW-DF2, 0.50 (55%) in r²SCAN+rVV10, 0.35 (39%) in optB88-vdW and 0.16 (18%) in RPBE. On average rev-vdW-DF2 put the 7 from the gas 0.56 eV (77%) too low, the 5 splittings on the surface 0.29 eV (31%) too low and the 3 recombinations 0.28 eV (22%) too high. In rev-vdW-DF2, 29 differences between them of over 0.2 eV (0.87 on average) were 58% off, and 86% had the right sign. So rev-vdW-DF2 missed our pass mark (0.2 eV and 25%, with differences under 50% off and 85% right in sign). RPBE met it. Trends between faces are barely tested. No measured case had a halogen, a precursor or a large ligand, or was on Mo or a silicide.", "In all 26 whole reactions that were checked against tabulated enthalpies (of metal halides, carbonyls and RuO₄), all four methods put the way from the gaseous precursor to the film too far uphill, by a mean 1.6 to 1.9 eV a molecule (47% to 57% of the mean size). Their spread doesn't show this error, and how it's shared among the steps is unknown.", "That check is of clean faces. Among spectators only two values were checked, water's binding among O on Ru and CO's barrier to burning among O on Rh (with 0.44 of a layer, against the measured 0.5), and the mean absolute error was 0.18 eV (20% of the mean size) in rev-vdW-DF2, 0.33 (37%) in r²SCAN+rVV10, 0.18 (21%) in optB88-vdW and 0.27 (30%) in RPBE. These are too few for a pass.", "A lower arrangement may exist. A fragment that is no step's reactant has seldom had such a start.", "Of 161 random states and tops on covered faces, a search twice as long from another seed found one lower by over 0.1 eV for 29 (18%), by 1.12 eV at most, and only a higher one for 25. It found one for 1 of the 2 that had none.", "In 14 random cases with no spin in the narrower cells, VASP's r²SCAN+rVV10 gave the saddles' heights over their two ends within 0.008 eV of this program's on average (1.0% of their mean size), and 0.04 eV at worst."], "outcome": "The top is a saddle that was converged on DFT's forces, with a negative curvature along its mode. DFT relaxations from its two sides gave the structures before and after it. Those could stop at 0.05 eV/Å, so either may be a shelf and no true minimum.", "top_above_the_reactants_eV": {"covered": {"rev-vdW-DF2": 0.92, "r²SCAN+rVV10": 1.05, "optB88-vdW": 0.87, "RPBE": 1.12, "range": "0.25 eV, 25% of their mean size (0.18 eV without RPBE)"}, "clean": {"rev-vdW-DF2": 0.67, "r²SCAN+rVV10": 0.85, "optB88-vdW": 0.61, "RPBE": 0.79}}, "top_above_the_free_molecule_eV": {"covered": {"rev-vdW-DF2": -2.73, "r²SCAN+rVV10": -3.14, "optB88-vdW": -3.26, "RPBE": 0.97, "range": "4.23 eV, 168% of their mean size (0.53 eV without RPBE)", "signs": "differ, but only by RPBE's"}, "clean": {"rev-vdW-DF2": -3.05, "r²SCAN+rVV10": -3.12, "optB88-vdW": -3.38, "RPBE": -0.97}}, "rise_of_the_top_from_the_clean_face_eV": {"rev-vdW-DF2": 0.32, "r²SCAN+rVV10": -0.02, "optB88-vdW": 0.12, "RPBE": 1.95, "range": "1.97 eV, 327% of their mean size (0.34 eV without RPBE)", "signs": "too near zero to tell"}, "entrance": "PET-MAD pressed the molecule through the layer onto the slab and lifted it off in several ways, and DFT relaxed only the highest point of the lowest one or two, with the height of its centre held and springs that keep its bonds from stretching far, which can raise it. A point whose layer then moved by over 0.8 Å is passed over, so the easiest way in may be lower. It lay 6.3 Å from the slab, and at -0.31 eV against the free molecule in rev-vdW-DF2. So no clear barrier over the gas was seen, but the potential may hide one further in. The layer moved by up to 0.6 Å in that relaxation, so a point further in may lie higher.", "rates": {"about": "By transition-state theory, at kT/h over the highest in free energy of the top and the two sides, with no tunnelling, diffusion or count of equivalent paths. Where two fragments meet, a constant is per site, and is to be multiplied by both coverages. The adsorbate's atoms vibrate harmonically on a rigid slab, with imaginary modes and those under 50 cm⁻¹ raised to that, which understates the entropy of what is loosely bound. They leave out the layer's own vibrations and the entropy of its arrangements. The products apart have no energy here, so no rise to them is counted.", "°C": [200, 300, 400], "forward": {"rev-vdW-DF2_zero_point_change_to_the_top_eV": 0.0, "rev-vdW-DF2_prefactor_over_the_top_at_300_°C_per_s": "1.9e+12", "log10_rate_constant_per_s": {"rev-vdW-DF2": [2.5, 4.2, 5.4], "r²SCAN+rVV10": [1.1, 3.1, 4.4], "optB88-vdW": [3.0, 4.7, 5.8], "RPBE": [0.4, 2.5, 3.9], "range": [2.6, 2.2, 1.9], "range_without_RPBE": [1.9, 1.6, 1.4]}}, "from_the_gas": {"about": "Of an ideal gas that is trapped at every collision, and then either leaves or takes this step, on 15 sites a nm². It assumes a free way to where the path begins, which may be a ready hole in the layer, so the real chance may be orders of magnitude lower.", "collisions_per_site_and_s_at_10_Pa": [5200.0, 4700.0, 4400.0], "log10_chance_per_collision_if_the_way_in_is_free": {"rev-vdW-DF2": [0.0, 0.0, 0.0], "r²SCAN+rVV10": [0.0, 0.0, 0.0], "optB88-vdW": [0.0, 0.0, 0.0], "RPBE": [-20.0, -18.1, -16.7], "range": [20.0, 18.1, 16.7], "range_without_RPBE": [0.0, 0.0, 0.0]}}}, "in_rev-vdW-DF2": {"apart": {"Cu(P(CH3)3)(acac)*": "Cu to 3 Al; O to 1 Al; C to 1 Al; O to 2 Al"}, "along_the_path": {"before": {"eV_against_the_top_on_the_structures_mesh": -0.81, "parting_Cu1–P20_Å": 2.29, "bonded": "Cu to 3 Al; O to 1 Al; C to 1 Al; O to 2 Al"}, "top": {"eV_against_the_top_on_the_structures_mesh": 0.0, "parting_Cu1–P20_Å": 2.87, "bonded": "Cu to 4 Al; O to 1 Al; C to 1 Al; O to 2 Al; P to 1 Al"}, "after": {"eV_against_the_top_on_the_structures_mesh": -0.87, "parting_Cu1–P20_Å": 3.85, "bonded": "Cu to 5 Al and 2 Cu; O to 1 Al; C to 1 Al; O to 2 Al; P to 1 Al"}}, "at_the_top": {"bonds_to_the_slab_Å": {"Cu1–Al(s)": [2.41, 2.44, 2.44, 2.89], "O7–Al(s)": [1.86], "C10–Al(s)": [2.12], "O15–Al(s)": [1.84, 1.91], "P20–Al(s)": [2.83]}, "own_bonds_Å": {"C2–C6": 1.49, "Cu1–O7": 2.02, "C6–O7": 1.38, "C6–C8": 1.34, "C8–C10": 1.48, "C10–C11": 1.52, "C10–O15": 1.52, "C16–P20": 1.86, "P20–C21": 1.83, "P20–C25": 1.84}, "bader_charge_e": -3.15, "bader_charges_e": {"Cu1": -0.77, "C2": 0.03, "C6": 0.47, "O7": -1.31, "C8": -0.04, "C10": -0.18, "C11": 0.01, "O15": -1.42, "C16": -0.48, "P20": 1.32, "C21": -0.53, "C25": -0.52}, "work_function_eV": {"the_layer_alone": 4.11, "with_it": 3.53}, "wavenumbers_cm-1": "16 68 76 91 109 112 118 131 142 145 150 165 182 199 209 216 229 239 242 254 264 276 290 303 316 361 427 480 528 537 587 642 658 704 705 710 794 801 824 841 880 903 926 932 937 985 1009 1016 1056 1152 1179 1260 1265 1285 1301 1339 1355 1388 1394 1402 1407 1408 1411 1411 1414 1424 1434 1662 2899 2910 2920 2931 2956 2957 2995 2996 2999 3015 3035 3035 3039 3051 3058 3073", "to_the_nearest_spectators_Å": ["H26–H(l) 2.25", "C8–H(l) 2.37", "H12–H(l) 2.54"], "structure_Å": "Cu1 0.00 0.00 1.03; C2 -1.44 -0.99 3.72; H3 -1.41 0.04 3.30; H4 -2.31 -1.07 4.37; H5 -0.53 -1.12 4.33; C6 -1.51 -1.98 2.61; O7 -0.54 -1.85 1.64; C8 -2.48 -2.91 2.52; H9 -3.21 -2.93 3.34; C10 -2.74 -3.90 1.46; C11 -3.16 -5.20 2.14; H12 -4.07 -5.02 2.73; H13 -3.39 -6.01 1.43; H14 -2.36 -5.55 2.82; O15 -1.46 -4.18 0.68; C16 2.08 -1.18 4.05; H17 3.04 -1.56 4.41; H18 1.58 -0.64 4.87; H19 1.46 -2.03 3.74; P20 2.37 -0.01 2.64; C21 4.15 0.39 2.83; H22 4.36 0.65 3.88; H23 4.77 -0.47 2.53; H24 4.41 1.24 2.18; C25 1.67 1.55 3.31; H26 1.83 2.37 2.60; H27 0.59 1.44 3.48; H28 2.17 1.80 4.27; Al(s) 0.68 1.89 -0.31; Al(s) -1.90 0.76 -0.29; Al(s) 2.07 -0.60 -0.12; Al(s) -0.73 -2.57 -0.05; Al(s) -3.94 -3.22 -0.14; Al(s) -1.71 -5.40 -0.68; H(l) 2.61 4.30 1.75; H(l) -4.07 -1.19 2.12; H(l) -6.24 -6.27 2.29"}}, "notes": ["On the clean face, the Cu–P distance is already 3.07 Å in the minimum before the saddle, which is past what counts as a bond.", "Past the top further bonds part, to give Cu* + acac* + P(CH3)3*, so the path doesn't end at the equation's products."], "doubts": ["Some of these results are doubtful; see the notes after them."], "notes_on_the_results": {"doubts": ["Cu(P(CH3)3)(acac)*, with the layer, moves an atom of the slab by about 1.08 Å, so it doesn't simply lie on the face as that was cut.", "In rev-vdW-DF2 3 of 5 starts of Cu(P(CH3)3)(acac)* didn't stay as they were. The lowest of those became Cu(P(CH3)3)* + acac*, 0.13 eV below the given state, which may be short-lived.", "On PET-MAD 16 of 112 starts of Cu(P(CH3)3)(acac)* broke up, so it may split where it reaches the slab, as most of those starts put it in a ready hole in the layer. Its state is only the lowest that stayed whole.", "On a rigid slab the saddle has no imaginary mode, so its lowest one is left out of the rates.", "The top, with the layer, moves an atom of the slab by about 0.96 Å, so it doesn't simply lie on the face as that was cut."]}, "run_times": ["a search for a fragment's layers with the learned potential PET-MAD (266 atoms): 10,090 s on 16 vCPUs (AMD EPYC).", "anneals by molecular dynamics, and relaxations with a learned potential, and not DFT (175 atoms): 129 s on one shared H100.", "relaxations with a learned potential, and not DFT (175 atoms): 1 s on one shared H100.", "rev-vdW-DF2 relaxation of a slab in our DFT code, 5 runs (175 atoms): 218 to 1,326 s each on 16 vCPUs (AMD EPYC, Intel Xeon).", "rev-vdW-DF2 single point on a slab in our DFT code, with a search for lower electronic states, 3 runs (175 atoms): 139 to 397 s each on 16 vCPUs (AMD EPYC, Intel Xeon).", "a search for a fragment's poses with the learned potential PET-MAD (138 atoms): 2,880 s on 16 vCPUs (AMD EPYC).", "a search for a step's saddles with the learned potential PET-MAD, 4 runs (138 to 203 atoms): 1,497 to 6,542 s each on 16 vCPUs (AMD EPYC, Intel Xeon).", "a search for a fragment's poses among spectators with the learned potential PET-MAD (203 atoms): 4,066 s on 16 vCPUs (AMD EPYC).", "rev-vdW-DF2 search for a saddle and its ends in our DFT code, with the learned potential PET-MAD choosing the steps, 6 runs (203 atoms): 1,149 to 2,666 s each on 16 vCPUs (AMD EPYC, Intel Xeon).", "r²SCAN+rVV10 single point on a slab in our DFT code, with a search for lower electronic states (175 atoms): 445 s on 16 vCPUs (Intel Xeon).", "optB88-vdW single point on a slab in our DFT code, with a search for lower electronic states (175 atoms): 298 s on 16 vCPUs (Intel Xeon).", "RPBE single point on a slab in our DFT code, with a search for lower electronic states (175 atoms): 333 s on 16 vCPUs (Intel Xeon).", "rev-vdW-DF2 single point on a slab in our DFT code, with a search for lower electronic states (203 atoms): 145 s on 32 vCPUs (AMD EPYC).", "r²SCAN+rVV10 single point on a slab in our DFT code, with a search for lower electronic states (203 atoms): 125 s on 32 vCPUs (AMD EPYC).", "optB88-vdW single point on a slab in our DFT code, with a search for lower electronic states (203 atoms): 57 s on 32 vCPUs (AMD EPYC).", "RPBE single point on a slab in our DFT code, with a search for lower electronic states (203 atoms): 64 s on 32 vCPUs (Intel Xeon).", "rev-vdW-DF2 force constants of an adsorbate by finite differences in our DFT code, 5 runs (203 atoms): 995 to 4,043 s each on 16 vCPUs (AMD EPYC, Intel Xeon)."]}